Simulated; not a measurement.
{"formula": "BaSi6N8", "space_group": "Imm2", "property": "infrared spectrum", "method": {"name": "r²SCAN, from the harmonic vibrations at Γ and the Born charges", "program": "dft", "known_error": "In our tests of r²SCAN on 200 measured infrared and Raman lines of 41 crystals, half of the frequencies were within 1.6% and nine in ten within 7%, soft ones worst, but no intensity was compared with a measurement."}, "notes": ["By symmetry, the optical modes are 9A2, seen in Raman spectra alone; and 12A1 + 10B1 + 11B2, seen in both Raman and infrared spectra.", "The lines are at their harmonic, transverse frequencies. Stability away from Γ wasn't calculated. Only some are described one by one, mostly the strongest. Intensities are areas, averaged over directions and for a mole of the formula as it's written. A relative one has the largest as 100, and is null where symmetry forbids the line. Brackets give the direction of the field that is absorbed. Only the main shares of the kinetic energy are given. A line with no motion named may still stretch bonds.", "The remaining notes are on the crystal's structure and ground state.", "The gap in r²SCAN is typically 20 to 30% too narrow, by our tests."], "caution": "Some of these results are doubtful; see the notes after them.", "values": {"infrared_active_lines": 33, "strongest_line_cm-1": 852, "its_intensity_km_per_mol": 4870, "total_intensity_km_per_mol": 18511, "highest_polar_longitudinal_frequency_cm-1": 1191, "lines": [{"frequency_cm-1": 94, "symmetry": "A1 (∥ c)", "relative_intensity": 2, "raman_active": true, "kinetic_energy": "Ba 66%, Si 19%"}, {"frequency_cm-1": 463, "symmetry": "B2 (∥ b)", "relative_intensity": 10, "raman_active": true, "kinetic_energy": "Si 51%, N 49%"}, {"frequency_cm-1": 590, "symmetry": "B2 (∥ b)", "relative_intensity": 17, "raman_active": true, "kinetic_energy": "Si 64%, N 35%"}, {"frequency_cm-1": 711, "symmetry": "B1 (∥ a)", "relative_intensity": 10, "raman_active": true, "kinetic_energy": "N 60%, Si 40%"}, {"frequency_cm-1": 810, "symmetry": "B2 (∥ b)", "relative_intensity": 17, "raman_active": true, "kinetic_energy": "N 74%, Si 26%", "motion": "stretches Si–N"}, {"frequency_cm-1": 834, "symmetry": "A1 (∥ c)", "relative_intensity": 93, "raman_active": true, "kinetic_energy": "N 65%, Si 35%", "motion": "stretches Si–N"}, {"frequency_cm-1": 852, "symmetry": "B1 (∥ a)", "relative_intensity": 100, "raman_active": true, "kinetic_energy": "N 72%, Si 28%", "motion": "stretches Si–N"}, {"frequency_cm-1": 934, "symmetry": "B2 (∥ b)", "relative_intensity": 36, "raman_active": true, "kinetic_energy": "N 79%, Si 21%", "motion": "stretches Si–N"}, {"frequency_cm-1": 1105, "symmetry": "B2 (∥ b)", "relative_intensity": 40, "raman_active": true, "kinetic_energy": "N 82%, Si 18%", "motion": "stretches Si–N"}, {"frequency_cm-1": 1138, "symmetry": "A2", "relative_intensity": null, "raman_active": true, "kinetic_energy": "N 80%, Si 20%", "motion": "stretches Si–N"}], "all_absorbing_lines_cm-1": [94, 99, 104, 239, 285, 300, 317, 331, 332, 407, 418, 438, 452, 463, 485, 491, 587, 590, 626, 627, 666, 711, 780, 810, 834, 852, 869, 903, 909, 934, 942, 945, 1105], "their_relative_intensities": [2, 2, 2, 2, 0, 1, 2, 8, 0, 3, 0, 6, 6, 10, 0, 3, 10, 17, 0, 0, 1, 10, 5, 17, 93, 100, 2, 2, 0, 36, 0, 1, 40]}, "structure": {"cell": {"a": 7.938, "b": 9.357, "c": 4.841}, "sites": [["Ba", "2a", 0, 0, 0], ["Si", "4d", 0, 0.3715, 0.4835], ["Si", "8e", 0.2011, 0.3391, 0.9884], ["N", "4c", 0.2154, 0, 0.5445], ["N", "4d", 0, 0.3176, 0.1386], ["N", "8e", 0.1794, 0.2982, 0.6371]], "relaxed_in": "r²SCAN", "starting_structure": "a calculated one from the Materials Project"}, "ground_state": {"method": "r²SCAN", "program": "dft", "energy_above_hull_meV_per_atom": 0, "magnetic_order": "none"}, "notes_on_the_results": {"notes": ["The second strongest line, at 834 cm⁻¹, is 93% as strong as the strongest, so a small error could make them change places.", "The Born charges, as means over directions and each element's atoms, are 2.84 for Ba, 3.06 for Si and −2.65 for N."]}, "run_times": {"this_property": ["r²SCAN DFPT Γ-point phonons, permittivity and Born charges with their ground state (15 atoms, 45 k-points, 96-point k-mesh for the field's response in a reduced basis): 1.7 min on 16 vCPUs (AMD EPYC)."]}}